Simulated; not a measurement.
{"formula": "KBaB5O9", "space_group": "P2_1/c", "property": "refractive index and optical absorption", "method": {"name": "r²SCAN by independent particles, moved to HSE06's gap, without excitons, local fields, phonons or spin–orbit coupling", "program": "dft", "known_error": "In our tests on 54 crystals with direct gaps over 1.2 eV, it missed the refractive index measured below the gap by 3% on average, while Abbe numbers were about a quarter too high, and absorption near the edge was often only half the measured."}, "notes": ["The onsets share the error of HSE06's gap. In our tests on 19 crystals other than halides to which it gave over 6 eV, HSE06 missed the measured gap, mostly an edge of absorption, by 0.65 eV on average, and was usually too narrow.", "The remaining notes are on the crystal's structure and ground state.", "The gap in r²SCAN is typically 20 to 30% too narrow, by our tests."], "values": {"refractive_index_at_long_wavelengths": 1.58, "electronic_permittivity": 2.49, "refractive_index_at_589_nm": 1.59, "refractive_index_at_589_nm_by_polarisation": {"along b": 1.57, "at 42° from a": 1.59, "at 45° from c": 1.6}, "birefringence_at_long_wavelengths": 0.03, "birefringence_at_589_nm": 0.031, "abbe_number": 77, "onset_of_direct_absorption_at_1_per_μm_eV": 7.27, "onset_above_band_gap_eV": 0.62, "onset_of_direct_absorption_at_10_per_μm_eV": 8.21, "direct_absorption_at_589_nm_per_μm": 0, "efficiency_of_an_ideal_solar_cell_0.5_μm_thick_by_direct_absorption_percent": 0.0}, "structure": {"cell": {"a": 6.73, "b": 8.36, "c": 14.311, "beta": 92.75}, "sites": [["K", "4e", 0.0136, 0.1425, 0.4024], ["Ba", "4e", 0.4272, 0.5322, 0.7267], ["B", "4e", 0.0388, 0.2085, 0.6796], ["B", "4e", 0.104, 0.5191, 0.3085], ["B", "4e", 0.2956, 0.7276, 0.3977], ["B", "4e", 0.3417, 0.1919, 0.571], ["B", "4e", 0.433, 0.691, 0.0578], ["O", "4e", 0.0576, 0.1178, 0.2064], ["O", "4e", 0.1266, 0.1218, 0.7618], ["O", "4e", 0.1516, 0.1733, 0.5959], ["O", "4e", 0.1666, 0.6665, 0.8413], ["O", "4e", 0.2547, 0.5594, 0.3718], ["O", "4e", 0.2847, 0.7499, 0.4975], ["O", "4e", 0.3801, 0.1586, 0.4792], ["O", "4e", 0.4065, 0.6711, 0.1487], ["O", "4e", 0.4924, 0.2432, 0.6315]], "relaxed_in": "r²SCAN", "starting_structure": "a calculated one from the Materials Project"}, "ground_state": {"method": "r²SCAN", "program": "dft", "energy_above_hull_meV_per_atom": 0, "magnetic_order": "none"}, "notes_on_the_results": {"notes": ["Every transition is moved up by 1.12 eV, which makes the least direct gap 6.67 eV, as in HSE06. The band gap in HSE06 is 6.65 eV, and without phonons nothing is absorbed between the two.", "The transition across r²SCAN's least direct gap, at Γ, is weak: its Kane energy 2|p|²/m is 0.10 eV, as a mean over polarisations. The first transition at that point whose mean Kane energy is 1 eV or more lies 1.91 eV higher.", "Direct absorption that is under 1 per μm, but can still matter in a thick piece, begins at the least direct gap of 6.67 eV.", "Some polarisation reaches 1 per μm at 7.21 eV, and at 7.47 eV all of them do, a spread of 0.25 eV. The first polarisation lies at 42° from a and the last at 37° from c, 88° apart.", "Up to 14 eV, the mean ε₂, smoothed by 0.1 eV, has a peak of 2.3 at 10.7 eV."]}, "run_times": {"this_property": ["HSE06 single point with band energies (64 atoms, 8 k-points, bands at 5 k-points): 39 s on 32 vCPUs (AMD EPYC).", "r²SCAN single point with independent-particle optics (64 atoms, 24 k-points, 12-point k-mesh for the optics, 386 bands, k·p interpolation between the k-points): 62 s on 16 vCPUs (AMD EPYC).", "r²SCAN single point with independent-particle optics (64 atoms, 24 k-points, 1 k-point for the optics, 144 empty bands): 31 s on 16 vCPUs (AMD EPYC).", "Together these used 46 vCPU-minutes."]}}